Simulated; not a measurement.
{"material": "amorphous SiO₂/largely crystalline HfO₂ with an oxide layer of 75% Ta and 25% V", "family": "dipole layers between amorphous silica and largely crystalline hafnia", "design": {"dopant": "Ta", "codopant": "V", "share": 25}, "added_cations_1e14_per_cm2": {"Ta": 5.44, "V": 1.81}, "method": "Learned potentials made this structure. NEP89 quenched the two films, and PET-MAD relaxed them, and then, with every mass set to 25 u, melted the middle of the stack at 5000 K, held it at 3200 K for 4.5 ps, cooled it to 1400 K in 9 ps and then to 100 K, and relaxed it. r²SCAN at 500 eV (PAW, Γ point, dipole correction) then relaxed it for up to 12 steps, towards 0.12 eV/Å. Atoms tagged 0 stayed where the potentials put them, and those tagged 2 moved as one body. The undoped stacks' and crystalline oxides' values were calculated beforehand in the DFT code, with the same PAW files. A threshold shift is the vacuum step of a blank, which is the same stack with a layer of HfO₂, less this stack's.", "check_against_measurements": "This method missed its check: for six elements, differences between mean shifts were 0.32 V off, where 0.25 was allowed and predicting no change gives 0.44. That supports a large change's direction, and not its size. The other quantities are unchecked. No measured shift was compared for V.", "limits": "There is no silicon channel, gate metal or fixed charge, and the layer was put at the interface by hand. The potentials have no explicit long-range electrostatics. PET-MAD's energies favour large dipoles more than r²SCAN's do, so it probably exaggerates differences between layers. The slab's free faces can set its gap. The melt's height is fixed by an assumed volume for each oxide, which the added thickness mostly repeats.", "note": "This is one small glass. Its step scatters from glass to glass by 0.6 to 1.2 V, depending on the layer, so only the mean of many is a prediction. A state's shares are as the DFT code divides it among the atoms, and another division would give other shares.", "zero_of_the_shifts": "The blank only adds HfO₂ to HfO₂, which should shift nothing, yet its vacuum step lies 0.26 ± 0.05 V from that of the stack with no layer, for an unknown cause. So the zero of these shifts is unsure by about that much, and those from the blank were mostly more negative than the measured ones. This layer's mean shift is negative from the blank and positive from the stack with no layer, so the calculation doesn't show which way it moves a threshold.", "threshold_shift_of_all_cells_V": {"mean": -0.199, "standard_error": 0.051, "cells": 126, "mean_from_the_stack_with_no_layer": 0.058}, "r2SCAN": {"vacuum_step_hafnia_less_silica_eV": -0.982, "slab_gap_eV": 2.391, "highest_filled_state_shares": {"O": 0.95, "Si": 0.0, "Hf": 0.05, "Ta": 0.0, "V": 0.0}, "lowest_empty_state_shares": {"O": 0.28, "Si": 0.01, "Hf": 0.0, "Ta": 0.04, "V": 0.67}, "threshold_shift_V": -0.433, "largest_force_left_eV_per_angstrom": 0.377, "dopants": {"Ta": {"effective_coordination_number": 5.52, "oxygen_bond_angstrom": 1.969, "share_of_its_oxygens_on_Si": 0.1, "share_of_its_oxygens_on_Hf": 0.7}, "V": {"effective_coordination_number": 3.78, "oxygen_bond_angstrom": 1.709, "share_of_its_oxygens_on_Si": 0.5, "share_of_its_oxygens_on_Hf": 0.0}}, "Si_O_Si_bridges": 44, "oxygens_on_one_Si": 8, "O_O_bonds": 0}, "structure_from_the_learned_potentials": {"cell_angstrom": [10.5, 10.5, 30.0], "elements": "O O O O O Si Si O Si Si Si O Si Si O O O Si O Si Si O O Si Si Si O O O O O Si O O O O O O O O Si O O O Si O O O O O O O O Si O O O Si Si O Si Si Si O Si O Si O O O O O Hf O O O Hf O Hf O O O O O O O Hf O O O Hf Hf O O O O Hf O O O O O O Hf Hf O Hf O Hf O O Hf O O Hf Hf O O Hf O Hf O Hf O Hf O Hf O O Hf O Hf O O Hf O O O O O O O Hf Hf Ta O V Ta V O O O O O O O O O O Ta O O O Ta O Ta O O O O O Ta", "tags": "1010110000001111001011010011000100110011101000010101110010110100101101102112222212121122122122212121111111122221112221122112111222121212212112111111111111111111111111111111", "positions_angstrom": [[8.718, 8.039, 11.3], [6.463, 9.793, 5.379], [8.998, 2.496, 12.694], [7.145, 3.904, 5.76], [7.438, 2.022, 17.155], [9.232, 0.8, 9.082], [5.062, 9.721, 6.217], [4.737, 3.018, 6.303], [2.286, 0.317, 6.297], [1.471, 7.931, 7.566], [6.609, 5.971, 8.652], [3.157, 4.156, 8.033], [1.944, 4.878, 12.12], [9.476, 3.95, 12.08], [1.704, 8.242, 9.202], [1.792, 6.02, 13.276], [5.326, 6.929, 8.278], [5.747, 4.28, 6.495], [0.532, 1.275, 14.02], [3.699, 2.698, 7.493], [9.824, 9.264, 11.321], [3.282, 4.051, 12.409], [3.79, 0.089, 5.661], [2.99, 6.316, 14.373], [8.681, 3.822, 6.328], [6.807, 9.943, 8.647], [9.663, 9.988, 9.886], [3.494, 8.387, 11.428], [4.597, 8.189, 6.108], [6.177, 4.528, 8.046], [0.676, 4.201, 8.672], [3.589, 1.571, 10.043], [8.748, 3.639, 7.948], [8.982, 10.395, 5.44], [6.979, 4.1, 18.467], [6.906, 6.32, 10.212], [1.889, 9.407, 7.009], [8.011, 6.479, 7.932], [9.832, 2.1, 9.81], [7.593, 0.826, 9.021], [2.142, 4.124, 9.336], [4.516, 2.015, 8.712], [4.311, 7.758, 19.598], [9.978, 0.842, 7.656], [9.97, 1.032, 6.04], [5.452, 10.163, 7.756], [8.366, 7.775, 5.617], [2.358, 2.656, 10.02], [2.732, 6.909, 7.314], [0.936, 9.054, 11.474], [0.962, 0.732, 5.433], [2.918, 0.059, 10.098], [4.498, 1.916, 11.345], [2.29, 9.056, 10.517], [9.45, 2.54, 5.681], [2.49, 1.681, 7.17], [6.102, 7.911, 12.123], [7.912, 9.303, 5.958], [4.571, 8.046, 12.651], [6.647, 9.004, 9.92], [9.066, 6.73, 6.672], [7.138, 7.797, 10.903], [4.341, 6.862, 6.968], [4.889, 5.607, 6.063], [4.397, 2.92, 12.635], [9.337, 5.275, 5.99], [9.754, 3.608, 9.21], [4.571, 9.12, 13.873], [0.046, 7.358, 7.002], [2.146, 5.255, 10.519], [9.181, 4.36, 10.524], [7.828, 9.237, 7.592], [9.564, 9.421, 23.081], [1.47, 0.578, 18.74], [4.066, 5.775, 20.934], [0.176, 0.671, 22.801], [6.895, 7.67, 24.172], [5.744, 2.421, 24.611], [4.304, 2.419, 23.091], [2.936, 9.412, 24.553], [6.756, 9.432, 20.718], [0.492, 5.921, 24.617], [1.096, 7.676, 18.982], [5.744, 5.924, 24.611], [2.933, 7.591, 15.362], [9.492, 4.101, 18.954], [6.896, 4.171, 24.177], [2.934, 5.915, 24.565], [4.152, 9.713, 20.916], [0.177, 4.169, 22.804], [9.561, 2.421, 23.084], [0.21, 9.552, 19.142], [2.899, 0.669, 22.606], [5.424, 4.169, 22.795], [2.935, 2.411, 24.57], [4.648, 3.089, 16.727], [9.562, 5.921, 23.08], [3.935, 2.424, 21.057], [0.492, 2.418, 24.621], [2.529, 10.343, 15.801], [6.743, 2.299, 20.204], [4.384, 0.77, 18.979], [9.342, 5.917, 20.926], [5.786, 2.248, 18.349], [0.119, 5.884, 19.302], [8.994, 7.277, 18.79], [7.879, 7.613, 20.52], [5.426, 7.667, 22.786], [4.307, 5.917, 23.09], [2.902, 7.657, 22.605], [8.183, 2.424, 24.549], [2.558, 7.632, 20.542], [4.655, 8.946, 17.492], [3.546, 6.048, 17.874], [1.644, 7.666, 24.19], [1.642, 4.166, 24.197], [8.152, 4.171, 22.592], [6.142, 6.187, 17.142], [5.234, 5.99, 19.081], [8.152, 0.675, 22.592], [6.893, 0.671, 24.174], [1.522, 5.838, 20.73], [2.795, 0.79, 20.434], [8.183, 9.421, 24.542], [2.855, 4.105, 20.514], [1.518, 2.545, 20.28], [8.023, 0.697, 20.431], [2.899, 4.158, 22.613], [0.493, 9.418, 24.618], [4.309, 9.417, 23.083], [9.343, 9.383, 20.728], [1.644, 0.667, 24.192], [6.843, 0.136, 18.534], [0.18, 7.671, 22.796], [7.997, 4.023, 20.411], [5.744, 9.421, 24.604], [8.184, 5.925, 24.544], [1.651, 9.473, 20.685], [8.154, 7.669, 22.589], [6.818, 5.817, 20.494], [9.328, 0.897, 18.808], [5.422, 0.671, 22.789], [0.612, 2.445, 18.407], [3.504, 1.622, 15.697], [8.357, 3.821, 16.991], [3.854, 2.084, 13.879], [7.086, 4.617, 13.807], [7.652, 7.194, 17.265], [9.515, 1.076, 13.66], [6.614, 7.823, 18.883], [9.923, 2.878, 16.773], [5.014, 0.436, 15.937], [8.8, 5.736, 16.731], [4.21, 6.611, 13.331], [8.556, 5.017, 12.89], [3.053, 4.996, 15.381], [0.573, 4.025, 12.276], [1.561, 4.47, 18.503], [8.667, 0.667, 15.209], [3.985, 9.226, 15.734], [7.485, 8.906, 16.466], [6.6, 6.009, 14.357], [9.153, 2.39, 21.023], [8.321, 0.104, 16.984], [9.85, 9.576, 17.267], [5.286, 9.473, 19.285], [9.352, 10.204, 12.567], [2.141, 2.615, 17.01], [7.649, 3.764, 15.228], [5.828, 3.654, 12.95], [4.315, 3.951, 18.986], [3.192, 4.374, 17.19]]}, "structure_after_r2SCAN": {"cell_angstrom": [10.5, 10.5, 30.0], "elements": "O O O O O Si Si O Si Si Si O Si Si O O O Si O Si Si O O Si Si Si O O O O O Si O O O O O O O O Si O O O Si O O O O O O O O Si O O O Si Si O Si Si Si O Si O Si O O O O O Hf O O O Hf O Hf O O O O O O O Hf O O O Hf Hf O O O O Hf O O O O O O Hf Hf O Hf O Hf O O Hf O O Hf Hf O O Hf O Hf O Hf O Hf O Hf O O Hf O Hf O O Hf O O O O O O O Hf Hf Ta O V Ta V O O O O O O O O O O Ta O O O Ta O Ta O O O O O Ta", "tags": "1010110000001111001011010011000100110011101000010101110010110100101101102112222212121122122122212121111111122221112221122112111222121212212112111111111111111111111111111111", "positions_angstrom": [[8.722, 8.054, 11.291], [6.463, 9.793, 5.379], [8.841, 2.543, 12.609], [7.145, 3.904, 5.76], [6.968, 1.758, 16.688], [9.238, 0.807, 9.082], [5.062, 9.721, 6.217], [4.737, 3.018, 6.303], [2.286, 0.317, 6.297], [1.471, 7.931, 7.566], [6.609, 5.971, 8.652], [3.157, 4.156, 8.033], [1.794, 4.91, 12.015], [9.302, 4.001, 12.018], [1.704, 8.252, 9.189], [1.666, 6.177, 13.015], [5.326, 6.929, 8.278], [5.747, 4.28, 6.495], [0.398, 1.466, 14.022], [3.699, 2.698, 7.493], [9.848, 9.265, 11.273], [3.019, 3.984, 12.454], [3.79, 0.089, 5.661], [2.788, 6.308, 14.204], [8.681, 3.822, 6.328], [6.807, 9.943, 8.647], [9.7, 9.969, 9.831], [3.509, 8.32, 11.351], [4.597, 8.189, 6.108], [6.177, 4.528, 8.046], [0.676, 4.201, 8.672], [3.586, 1.588, 10.032], [8.748, 3.639, 7.948], [8.982, 10.395, 5.44], [6.426, 3.765, 18.09], [6.914, 6.322, 10.204], [1.889, 9.407, 7.009], [8.011, 6.479, 7.932], [9.831, 2.112, 9.815], [7.6, 0.82, 9.032], [2.138, 4.102, 9.307], [4.516, 2.015, 8.712], [3.804, 7.57, 19.336], [9.978, 0.842, 7.656], [9.97, 1.032, 6.04], [5.452, 10.163, 7.756], [8.366, 7.775, 5.617], [2.32, 2.63, 9.983], [2.732, 6.909, 7.314], [0.952, 9.028, 11.457], [0.962, 0.732, 5.433], [2.941, 0.065, 10.136], [4.521, 2.081, 11.26], [2.301, 9.049, 10.499], [9.45, 2.54, 5.681], [2.49, 1.681, 7.17], [6.097, 7.822, 12.118], [7.912, 9.303, 5.958], [4.548, 7.969, 12.587], [6.639, 9.005, 9.926], [9.066, 6.73, 6.672], [7.144, 7.794, 10.893], [4.341, 6.862, 6.968], [4.889, 5.607, 6.063], [4.322, 3.045, 12.561], [9.337, 5.275, 5.99], [9.744, 3.615, 9.202], [4.513, 9.093, 13.763], [0.046, 7.358, 7.002], [2.153, 5.255, 10.451], [9.063, 4.39, 10.452], [7.828, 9.237, 7.592], [8.964, 9.178, 22.706], [0.983, 0.321, 18.337], [3.445, 5.563, 20.586], [-0.423, 0.428, 22.427], [6.296, 7.428, 23.797], [5.144, 2.178, 24.236], [3.705, 2.176, 22.717], [2.336, 9.17, 24.179], [6.231, 9.185, 20.38], [-0.108, 5.679, 24.242], [0.521, 7.412, 18.605], [5.145, 5.682, 24.236], [2.651, 7.592, 15.147], [8.902, 3.793, 18.626], [6.296, 3.929, 23.802], [2.335, 5.673, 24.19], [3.626, 9.519, 20.598], [-0.422, 3.926, 22.43], [8.961, 2.178, 22.709], [-0.3, 9.297, 18.78], [2.299, 0.427, 22.231], [4.824, 3.926, 22.42], [2.336, 2.169, 24.195], [4.118, 3.025, 16.398], [8.963, 5.678, 22.705], [3.355, 2.199, 20.686], [-0.108, 2.176, 24.246], [2.172, 10.262, 15.273], [6.176, 1.989, 19.761], [3.885, 0.52, 18.679], [8.765, 5.716, 20.529], [5.23, 1.895, 17.797], [-0.506, 5.649, 18.885], [8.419, 7.076, 18.35], [7.354, 7.357, 20.102], [4.826, 7.424, 22.411], [3.707, 5.674, 22.716], [2.302, 7.414, 22.231], [7.583, 2.182, 24.174], [1.981, 7.312, 20.144], [4.194, 8.747, 17.204], [2.853, 5.91, 17.739], [1.044, 7.424, 23.816], [1.043, 3.923, 23.822], [7.552, 3.928, 22.217], [5.511, 5.871, 16.851], [4.671, 5.819, 18.783], [7.552, 0.432, 22.217], [6.293, 0.429, 23.8], [0.906, 5.56, 20.332], [2.273, 0.543, 20.063], [7.583, 9.179, 24.167], [2.26, 3.866, 20.164], [0.954, 2.297, 19.901], [7.487, 0.452, 20.046], [2.3, 3.916, 22.238], [-0.107, 9.176, 24.243], [3.709, 9.175, 22.708], [8.802, 9.133, 20.337], [1.045, 0.424, 23.818], [6.376, -0.121, 18.165], [-0.42, 7.429, 22.422], [7.354, 3.711, 20.045], [5.144, 9.178, 24.23], [7.584, 5.682, 24.169], [1.136, 9.203, 20.282], [7.554, 7.426, 22.215], [6.243, 5.555, 20.117], [8.838, 0.654, 18.429], [4.822, 0.428, 22.415], [0.108, 2.166, 18.032], [2.99, 1.596, 15.325], [7.886, 3.549, 16.768], [3.966, 2.03, 13.729], [6.883, 4.884, 13.757], [7.034, 6.888, 16.764], [9.408, 1.134, 13.567], [6.079, 7.58, 18.479], [9.453, 2.634, 16.418], [4.492, 0.526, 16.031], [8.334, 5.438, 16.551], [4.156, 6.55, 13.312], [8.368, 5.077, 12.823], [2.656, 4.97, 15.151], [0.398, 4.115, 12.203], [0.936, 4.234, 18.11], [8.419, 0.534, 14.904], [3.664, 9.213, 15.488], [6.975, 8.713, 16.101], [6.762, 6.285, 14.661], [8.564, 2.138, 20.65], [7.878, -0.155, 16.632], [9.404, 9.328, 16.876], [4.792, 9.252, 19.012], [9.397, 10.295, 12.446], [1.652, 2.456, 16.646], [7.241, 3.716, 14.9], [5.592, 4.058, 12.82], [3.732, 3.77, 18.644], [2.644, 4.248, 16.946]]}, "run_times": ["melt and quench of 2 cells with the learned potential PET-MAD, 64 runs (172 atoms): 2,149 to 5,078 s each on 4 vCPUs (AMD EPYC, Intel Xeon).", "r²SCAN relaxation, 128 runs (172 atoms): 144 to 738 s each on 16 vCPUs (AMD EPYC, Intel Xeon).", "HSE06 single point, 4 runs (172 atoms): 580 to 1,245 s each on 16 vCPUs (AMD EPYC, Intel Xeon)."]}